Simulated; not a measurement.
{"formula": "YZrN2", "space_group": "R-3m", "property": "relaxed structure and formation energy", "method": {"name": "r²SCAN", "program": "dft", "known_error": "On compounds other than oxides and halides in our tests, it missed measured formation enthalpies by 0.06 eV per atom and volumes by 1.6% on average. Its competing phases and elements may have used any of our builds. Put on one zero, their energies agreed within 0.13 meV per atom in nine of ten, but about one magnetic run in fifty ended in another state."}, "notes": ["A learned potential took the relaxation's first steps, and DFT finished it. No distortion of lower symmetry was looked for, except any that an order of spins or orbitals brings, so the crystal may be unstable against one.", "The hull is built from a list of measured and predicted phases of these elements, in the same method. Most of those were relaxed by a learned potential and then loosely by DFT, which in a few left the potential's cell as it was.", "In our tests the cohesive energies of 22 transition metals missed by 0.4 eV per atom on average, and a compound carries its elements' errors in proportion.", "The states at the Fermi level are averaged over about 0.1 eV.", "The formation energy is relative to hcp Y (ferromagnetic in r²SCAN, unlike the real metal; the moments lower that metal by about 40 meV per Y atom), ω-Zr (lower in r²SCAN than its usual form) and N₂ molecules.", "Our list of phases has no other structure of this formula, so none was compared."], "values": {"formation_energy_eV_per_atom": -1.974, "energy_above_hull_meV_per_atom": 0, "cohesive_energy_eV_per_atom": 6.82, "band_gap_eV": 0.0, "states_at_fermi_level_per_eV_per_atom": 0.23, "unenhanced_sommerfeld_coefficient_mJ_per_K2_per_mol_of_atoms": 0.55, "density_g_per_cm3": 6.57, "volume_Å3_per_atom": 13.15, "magnetic_order": "none", "dimensions_of_bonding": 3, "is_polar": false, "nearest_neighbours_Å": {"Zr–N": 2.3, "Y–N": 2.42}, "neighbours": {"Y": "6 N at 2.42 Å, 6 Y at 3.33 Å and 6 Zr at 3.35 Å [YN₆ octahedron, angles 87 to 93°]", "Zr": "6 N at 2.30 Å, 6 Zr at 3.33 Å and 6 Y at 3.35 Å [ZrN₆ octahedron]", "N": "3 Zr at 2.30 Å and 3 Y at 2.42 Å"}, "lowest_mixture_of_other_formulas": [{"formula": "Y5Zr3N8", "space_group": "R-3m", "share_of_atoms": 0.8, "formation_energy_eV_per_atom": -1.971, "structure_is_from": "Alexandria"}, {"formula": "ZrN", "space_group": "P6_3/mmc", "share_of_atoms": 0.2, "formation_energy_eV_per_atom": -1.953, "structure_is_from": "our own calculations"}], "energy_above_that_mixture_meV_per_atom": -7}, "structure": {"cell": {"a": 3.326, "c": 16.473}, "sites": [["Y", "3a", 0, 0, 0], ["Zr", "3b", 0, 0, 0.5], ["N", "6c", 0, 0, 0.2436]], "relaxed_in": "r²SCAN", "before_relaxation": {"source": "a calculated one from the Alexandria database", "space_group": "R-3m", "cell": {"a": 3.344, "c": 16.585}, "sites": [["Y", "3a", 0, 0, 0], ["Zr", "3b", 0, 0, 0.5], ["N", "6c", 0, 0, 0.2442]]}}, "notes_on_the_results": {"notes": ["Through its 6 N, Y shares edges with 6 Y and 6 Zr, and corners with 6 Zr. Through its 6 N, Zr shares edges with 6 Y and 6 Zr, and corners with 6 Y.", "The ZrN in the mixture lies 16 meV per atom below a measured form, which is in space group Fm-3m (COD 1538058).", "The relaxed crystal is itself among the listed phases, one from Alexandria.", "No lower state came from starting with parallel spins."]}, "run_times": {"relaxation_and_ground_state": ["The learned potential PET-MAD, first guess at the structure, which DFT may not use (4 atoms): 13 s on 4 vCPUs (Intel Xeon).", "r²SCAN single point, 4 runs (4 atoms): from 5 s (196 k-points, spin-polarised) to 6 s (784 k-points, spin-polarised, light settings) on 4 vCPUs, summing to 23 s.", "r²SCAN relaxation (4 atoms, 864 k-points, 5 steps): 9 s on 4 vCPUs (Intel Xeon).", "r²SCAN relaxation (4 atoms, 4,000 k-points, 5 steps): 7 s on 16 vCPUs (AMD EPYC).", "r²SCAN single point with band energies (4 atoms, 864 k-points, bands at 396 k-points): 12 s on 4 vCPUs (Intel Xeon).", "Together these used 5.7 vCPU-minutes."]}}